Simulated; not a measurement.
{"formula": "C3H9N3O2", "space_group": "P2_12_12_1", "property": "spin–orbit splittings at the band edges", "method": {"name": "r²SCAN with spin–orbit coupling", "program": "dft", "known_error": "In our tests on 11 semiconductors with no atom heavier than tellurium, r²SCAN's split-off energies were typically 5% under the measured ones (in Carrier and Wei, arXiv:cond-mat/0403409), while its gaps are usually too narrow, and its spin splittings have had only one test against measurement (Sakano et al., arXiv:1205.3005)."}, "notes": ["The bands, and so the gap, were made self-consistent with spin–orbit coupling, with no atom moved.", "The remaining notes are on the crystal's structure and ground state.", "In a crystal of molecules, the gap in r²SCAN+rVV10 was typically 35 to 45% narrower than by G₀W₀ in our tests."], "structure": {"cell": {"a": 6.943, "b": 6.588, "c": 11.7}, "sites": [["C", "4a", 0.0334, -0.0035, 0.4012], ["C", "4a", 0.1078, 0.3294, 0.7791], ["C", "4a", 0.1494, 0.9064, 0.9736], ["H", "4a", 0.0347, 0.5749, 0.2617], ["H", "4a", 0.0567, 1.0099, 0.9255], ["H", "4a", 0.087, 0.8862, 0.0583], ["H", "4a", 0.1476, 0.2735, 0.6927], ["H", "4a", 0.1234, 0.9394, 0.5619], ["H", "4a", 0.1529, 0.7595, 0.9305], ["H", "4a", 0.1813, 0.3965, 0.9937], ["H", "4a", 0.2091, 0.1139, 0.2767], ["H", "4a", 0.2323, 0.3826, 0.1405], ["O", "4a", 0.0669, 0.8138, 0.6931], ["O", "4a", 0.2396, 0.4015, 0.8399], ["N", "4a", 0.075, 0.0629, 0.2968], ["N", "4a", 0.1385, 0.4137, 0.0769], ["N", "4a", 0.1583, 0.0125, 0.4871]], "relaxed_in": "r²SCAN+rVV10", "starting_structure": "a calculated one from the Materials Project"}, "values": {"r²SCAN_gap_without_the_coupling_eV": 5.22, "r²SCAN_gap_with_the_coupling_eV": 5.22, "valence_top_at": "Γ", "conduction_bottom_at": "Γ", "valence_spin_splitting_meV": 0, "valence_spin_splitting_coefficient_α_eV_Å": "under 0.05", "conduction_spin_splitting_meV": 0, "conduction_spin_splitting_coefficient_α_eV_Å": "under 0.05"}, "ground_state": {"method": "r²SCAN+rVV10", "program": "dft", "energy_above_hull_meV_per_atom": 83, "magnetic_order": "none"}, "notes_on_the_results": {"notes": ["Without the coupling, neither edge is a threefold level that lies clear of the other bands, so no split-off energy is given.", "Spins at the valence edge: the band's two branches lie within 1 meV of each other. Near Γ they have no splitting that is linear in k, or one with a coefficient under 0.05 eV Å.", "Spins at the conduction edge: the band's two branches lie within 1 meV of each other. Near Γ they have no splitting that is linear in k, or one with a coefficient under 0.05 eV Å."]}, "run_times": {"this_property": ["r²SCAN single point (68 atoms, 18 k-points): 46 s on 4 vCPUs (Intel Xeon).", "r²SCAN single point (68 atoms, 72 k-points): 19 s on 16 vCPUs (AMD EPYC).", "r²SCAN single point with band energies, 3 runs (68 atoms, 18 k-points): from 16 s (bands at 9 k-points) to 46 s (bands at 54 k-points) on 16 vCPUs (AMD EPYC), summing to 79 s.", "r²SCAN+SOC single point with band energies (68 atoms, 18 k-points, with a search for the band edges): 25 min on 16 vCPUs (AMD EPYC).", "Together these used 7.2 vCPU-hours."]}}